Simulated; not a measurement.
{"formula": "RbCuScSe3", "space_group": "Cmcm", "property": "optical response and colour of a metal", "method": {"name": "r²SCAN+rVV10", "program": "dft", "known_error": "In our tests on 21 metals, its reflectance near 633 nm missed the measured one by 4 percentage points in the median, but by 19 to 28 in copper, TiN and AuAl₂, and in an earlier test by 38 in VN."}, "notes": ["The spectrum is that of independent particles, without local fields or spin–orbit coupling. The free electrons' damping isn't calculated, but taken as 0.1 eV. The transitions between bands are smeared by 0.1 eV, and their lifetimes, which would smooth peaks and dips, are left out.", "A reflectance is a flat surface's at normal incidence, and the colour is that of its mirror reflection in daylight. They and ε are means over polarisations. The film is free-standing and has that mean ε, and the sunlight is AM1.5G. The sphere is far smaller than the wavelength, and a value for a range is a mean over photon energy. The dip is the lowest clear local minimum from 390 to 750 nm, and its place is only rough.", "The lowest plasmon is taken as the first energy at which ε₁ rises through zero with an ε₂ under 2, or under 5 if that zero is sharp. The strongest peak of energy loss can lie far higher. Over 8 eV ε₁ often grazes zero, so the plasmon can be many eV wide, and another zero could have counted. Its energy hasn't been tested against measurement."], "structure": {"cell": {"a": 3.806, "b": 15.406, "c": 10.186}, "sites": [["Rb", "4c", 0, 0.2538, 0.25], ["Cu", "4c", 0, 0.5344, 0.25], ["Sc", "4a", 0, 0, 0], ["Se", "4c", 0, 0.9376, 0.25], ["Se", "8f", 0, 0.3807, 0.5546]], "relaxed_in": "r²SCAN+rVV10", "starting_structure": "a calculated one from the Alexandria database"}, "values": {"unscreened_plasma_energy_of_free_electrons_eV": 2.05, "least_unscreened_plasma_energy_over_polarisations_eV": 0.74, "polarisation_of_plasmon_and_onset": "along a", "lowest_plasmon_eV": 14.34, "interband_onset_eV": null, "reflectance_percent": {"450 nm": 24, "550 nm": 17, "633 nm": 12, "650 nm": 12}, "permittivity_at_633_nm": {"ε1": 4.2, "ε2": 1.2}, "dip_in_reflectance": {"wavelength_nm": 650, "reflectance_percent": 12}, "interband_ε2": {"0.5 eV": 16, "0.75 eV": 10, "1 eV": 2.9, "1.25 eV": 2.2, "1.5 eV": 1.6, "2 eV": 1.2, "3 eV": 7.3, "5 eV": 4.0}, "colour_CIELAB": {"L*": 48, "a*": -1, "b*": -14, "C*": 14}, "sunlight_absorbed_by_an_opaque_piece_percent": 71, "daylight_through_a_10_nm_film_percent": 81, "width_of_hyperbolic_range_eV": 0.66, "absorption_of_a_small_sphere_in_water_um2_per_um3": {"400 to 700 nm": 6.3, "700 to 1350 nm": 16}, "mean_interband_ε2_from_800_to_2500_nm": 5.8}, "ground_state": {"method": "r²SCAN+rVV10", "program": "dft", "energy_above_hull_meV_per_atom": 16, "magnetic_order": "none"}, "notes_on_the_results": {"notes": ["The free electrons' plasma energy is 2.05 eV (2.6 along a, 0.7 along b and 2.3 along c). The plasmon is given for light polarised along a, where the crystal conducts best. That polarisation's ε₁ first rises through zero at 1.46 eV, but with an ε₂ of 3.1 that is too damped to count as a plasmon. With such a loss a zero counts only if its width is under a fifth of its energy, and this one's width is 0.65 eV. The lowest zero that is sharp, or has little loss, is the plasmon at 14.34 eV. By axis, the lowest plasmons are: none under 8 eV (a zero at 1.46 eV is too damped) along a, none under 8 eV (a zero at 0.33 eV is too damped) along b and 1.36 eV along c.", "Up to 8 eV, the mean ε₂ of the transitions between bands has local peaks of 8.4 at 3.1 eV and 6.1 at 5.5 eV. For light polarised along a, the ε₂ of the transitions between bands is already over 1 at 0.3 eV, the lowest energy that is looked at, so no onset is given. But it falls under 1 higher up. Counting only energies below 5 eV, it stays there longest from 1.90 eV, and that stretch ends at 2.17 eV. A clear window, in which it stays under 1 just above the plasmon, is looked for only where the plasmon lies under 5 eV.", "At 633 nm, by axis, ε is 2.2 + 0.79i along a, 6.4 + 2.4i along b and 4.0 + 0.45i along c. Depending on the polarisation, it reflects 5% along a, 21% along b and 11% along c, a contrast of 15 points by the unrounded values.", "Between 0.5 and 5 eV, a small sphere of it in water absorbs with its most prominent peak at 1.14 eV, where its cross-section for each volume is 41 μm² per μm³ and ε is −3.3 + 1.4i for the polarisation that absorbs most. The sphere's plasmon needs ε₁ near −3.5 and a small ε₂.", "From 0.62 eV to 1.28 eV the crystal is hyperbolic: ε₁ is negative for one polarisation and positive for another, and in both larger in size than ε₂. The loss matters least at 0.86 eV, where ε is −16 + 11i along a, 6.9 + 1.8i along b and −13 + 3.4i along c. Its lower end is set by the negative ε₁, and just beyond it ε is −25 + 25i along c. Its upper end is set by the negative ε₁, and just beyond it ε is −0.96 + 1.0i along c."]}, "run_times": {"this_property": ["r²SCAN+rVV10 single point with independent-particle optics (12 atoms, 240 k-points, 120-point k-mesh for the optics, 181 bands, k·p interpolation between the k-points): 80 s on 16 vCPUs (Intel Xeon)."]}}